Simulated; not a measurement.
{"formula": "Yb3Al5O12", "space_group": "Ia-3d", "property": "Bader charges", "method": {"name": "r²SCAN, with Bader's analysis of the density", "program": "our DFT code", "known_error": "In our tests on over 100 crystals, our DFT code's and VASP's mean charges of an element differed by 0.01 e in the median, and by about 0.3 e at most, in perchlorates, where our DFT code's match a calculation with all the electrons."}, "notes": ["A Bader charge is not an oxidation state: in a salt it's usually smaller, and in an alloy it also counts how the atoms share the space.", "Our own script averages the atoms' charges, and gives any maximum of the density on a bond between two like atoms of a non-metal or metalloid to those atoms.", "The values leave out spin–orbit coupling.", "The remaining notes are on the crystal's structure and ground state.", "r²SCAN binds trivalent Yb too weakly, by about 0.6 eV for each Yb atom beyond its usual error, and divalent YbCl₂ by 0.4, in our tests against measurement. It also puts Yb's filled 4f levels too high, which narrows the gap of a compound of divalent Yb or closes it.", "Beside the open 4f shell of trivalent Ce, Eu or Yb, the gap in r²SCAN usually opens at the 4f levels, and was 4 to 8 times too narrow in our tests on five oxides.", "With spin–orbit coupling a gap in r²SCAN is usually too narrow, so it needn't be nearer the real one than the gap without.", "r²SCAN can choose the wrong magnetic order, or give one to a crystal that really has none."], "caution": "The crystal's structure or ground state is in some doubt; see the notes after the results.", "structure": {"cell": {"a": 11.916}, "sites": [["Yb", "24c", 0.125, 0, 0.25], ["Al", "16a", 0, 0, 0], ["Al", "24d", 0.375, 0, 0.25], ["O", "96h", 0.0301, 0.0519, 0.6493]], "relaxed_in": "r²SCAN", "starting_structure": "a measured one from the Crystallography Open Database"}, "values": {"mean_charges_e": {"Yb": 2.17, "Al": 2.57, "O": -1.62}, "mean_basin_volumes_Å3": {"Yb": 11.7, "Al": 3.4, "O": 13.3}}, "ground_state": {"method": "r²SCAN", "program": "our DFT code", "energy_above_hull_meV_per_atom": 0, "magnetic_order": "antiferromagnetic", "kind_of_order_is_decided_in_this_method": false}, "notes_on_the_results": {"notes": ["The remaining notes are on the crystal's structure and ground state.", "The magnetic order is undecided, since the lowest states are too close to rank with confidence.", "The gap depends on the order: in r²SCAN and on the same k-points, another state, with a net moment of 3.0 μB per formula unit, has a gap that is 0.09 eV narrower.", "The ground state's band edges weren't searched for again with spin–orbit coupling, so its gap with that may be too wide."]}, "run_times": {"this_property": ["Our DFT code, r²SCAN single point with Bader charges (80 atoms, 4×4×4 k-mesh, spin-polarised): 3.2 min on 16 vCPUs (Intel Xeon)."]}}